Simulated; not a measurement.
{"formula": "BaPdGa4", "space_group": "Pmma", "property": "relaxed structure and formation energy", "method": {"name": "r²SCAN", "program": "dft", "known_error": "On alloys and other crystals with few anions or none in our tests, it missed measured formation enthalpies by 0.05 eV per atom and volumes by 1.5% on average. Its competing phases and elements may have used any of our builds. Put on one zero, their energies agreed within 0.13 meV per atom in nine of ten, but about one magnetic run in fifty ended in another state."}, "notes": ["A learned potential took the relaxation's first steps, and DFT finished it. No distortion of lower symmetry was looked for, except any that an order of spins or orbitals brings, so the crystal may be unstable against one.", "The hull is built from a list of measured and predicted phases of these elements, in the same method. Most of those were relaxed by a learned potential and then loosely by DFT, which in a few left the potential's cell as it was.", "In our tests the cohesive energies of 22 transition metals missed by 0.4 eV per atom on average, and a compound carries its elements' errors in proportion.", "The states at the Fermi level are averaged over about 0.1 eV.", "A label such as Ga1 counts that element's sites, in the structure's order.", "The formation energy is relative to bcc Ba, fcc Pd (ferromagnetic in r²SCAN, unlike the real metal; the moments lower that metal by about 10 meV per Pd atom) and α-Ga.", "Our list of phases has no other structure of this formula, so none was compared."], "values": {"formation_energy_eV_per_atom": -0.487, "energy_above_hull_meV_per_atom": 96, "cohesive_energy_eV_per_atom": 3.4, "band_gap_eV": 0.0, "states_at_fermi_level_per_eV_per_atom": 0.29, "unenhanced_sommerfeld_coefficient_mJ_per_K2_per_mol_of_atoms": 0.68, "density_g_per_cm3": 6.67, "volume_Å3_per_atom": 21.69, "magnetic_order": "none", "dimensions_of_bonding": 3, "is_polar": false, "nearest_neighbours_Å": {"Pd–Ga": 2.4, "Ba–Pd": 3.39}, "neighbours": {"Ba": "1 Pd at 3.39 Å, 12 Ga at 3.40 to 3.76 Å and 4 Ba (2 at 4.14 and 2 at 4.24 Å)", "Pd": "8 Ga (2 at 2.40, 4 at 2.64 and 2 at 2.79 Å) and 1 Ba at 3.39 Å", "Ga1": "2 Pd at 2.40 Å (180° apart), 8 Ga (4 at 2.90 and 4 at 2.96 Å) and 2 Ba at 3.76 Å", "Ga2": "2 Pd at 2.79 Å, 8 Ga (4 at 2.90, 2 at 2.91 and 2 at 2.96 Å) and 2 Ba at 3.40 Å [distorted cuboctahedron]", "Ga3": "2 Pd at 2.64 Å (103° apart), 5 Ga (1 at 2.91, 3 at 2.96 and 1 at 2.97 Å) and 4 Ba (2 at 3.41 and 2 at 3.72 Å)"}, "lowest_mixture_of_other_formulas": [{"formula": "BaGa4", "space_group": "I4/mmm", "share_of_atoms": 0.556, "formation_energy_eV_per_atom": -0.509, "structure_is_from": "the Materials Project"}, {"formula": "BaPd2Ga3", "space_group": "Cmcm", "share_of_atoms": 0.333, "formation_energy_eV_per_atom": -0.683, "structure_is_from": "Alexandria"}, {"formula": "PdGa", "space_group": "P2_13", "share_of_atoms": 0.111, "formation_energy_eV_per_atom": -0.656, "structure_is_from": "the Materials Project"}], "energy_above_that_mixture_meV_per_atom": 96}, "structure": {"cell": {"a": 7.889, "b": 4.145, "c": 7.958}, "sites": [["Ba", "2e", 0.25, 0, 0.4016], ["Pd", "2e", 0.25, 0, 0.8282], ["Ga", "2a", 0, 0, 0], ["Ga", "2f", 0.25, 0.5, 0.063], ["Ga", "4j", 0.0615, 0.5, 0.7415]], "relaxed_in": "r²SCAN", "before_relaxation": {"source": "a guess, made by putting other elements into a known structure and scaling its cell", "space_group": "Pmma", "cell": {"a": 8.076, "b": 4.159, "c": 7.699}, "sites": [["Ba", "2e", 0.25, 0, 0.4043], ["Pd", "2e", 0.25, 0, 0.8308], ["Ga", "2a", 0, 0, 0], ["Ga", "2f", 0.25, 0.5, 0.0563], ["Ga", "4j", 0.0697, 0.5, 0.7309]]}}, "notes_on_the_results": {"notes": ["No moments survive from a start with parallel spins."]}, "run_times": {"relaxation_and_ground_state": ["The learned potential PET-MAD, first guess at the structure, which DFT may not use (12 atoms): 18 s on 4 vCPUs (AMD EPYC).", "r²SCAN single point, 3 runs (12 atoms): from 18 s (144 k-points, light settings) to 31 s (144 k-points, spin-polarised, light settings) on 4 vCPUs (Intel Xeon), summing to 75 s.", "r²SCAN single point (12 atoms, 350 k-points): 15 s on 16 vCPUs (Intel Xeon).", "r²SCAN relaxation, 2 runs (12 atoms): 11 s (160 k-points, 6 steps) and 12 s (350 k-points, 5 steps) on 16 vCPUs (AMD EPYC).", "r²SCAN single point with band energies (12 atoms, 192 k-points, bands at 174 k-points): 23 s on 16 vCPUs (Intel Xeon).", "Together these used 22 vCPU-minutes."]}}